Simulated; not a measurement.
{"formula": "Mg2VSbO6", "space_group": "R3", "property": "band gap", "method": {"name": "HSE06, without phonons or spin–orbit coupling, but for the values that name the coupling", "program": "dft", "known_error": "In our tests on seven magnetic oxides of Ti or V, HSE06's gap was 0.9 to 2.2 eV wider than the measured one."}, "notes": ["Whether the gap is direct is judged in the zone of the magnetic cell, which is twice as large as the crystal's primitive cell and folds its bands.", "Excitations within a partly filled d shell can absorb light far below this gap.", "That is with the moments along c, and is only an estimate, since a magnet's band edges may be other states in the two methods.", "The remaining notes are on the crystal's structure and ground state.", "r²SCAN can choose the wrong magnetic order, or give one to a crystal that really has none."], "structure": {"cell": {"a": 5.144, "c": 13.796}, "sites": [["Mg", "3a", 0, 0, 0], ["Mg", "3a", 0, 0, 0.4993], ["V", "3a", 0, 0, 0.209], ["Sb", "3a", 0, 0, 0.7066], ["O", "9b", 0.0401, 0.3523, 0.7761], ["O", "9b", 0.0418, 0.6838, 0.278]], "relaxed_in": "r²SCAN", "starting_structure": "a calculated one from the Alexandria database"}, "values": {"band_gap_eV": 3.21, "gap_type": "indirect", "least_direct_gap_eV": 3.25, "band_gap_with_spin_orbit_eV": 3.21}, "ground_state": {"method": "r²SCAN", "program": "dft", "energy_above_hull_meV_per_atom": 85, "band_gap_eV": 0.94, "band_gap_with_spin_orbit_eV": 0.94, "magnetic_order": "antiferromagnetic"}, "notes_on_the_results": {"notes": ["Spin–orbit coupling doesn't change the gap in r²SCAN on this structure, and so is taken not to change HSE06's."]}, "run_times": {"this_property": ["HSE06 single point (20 atoms, 32 k-points, spin-polarised): 40 s on 16 vCPUs (AMD EPYC)."]}}